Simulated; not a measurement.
{"formula": "Y5CTe4", "space_group": "I4", "property": "Bader charges", "method": {"name": "r²SCAN+rVV10, with Bader's analysis of the density", "program": "our DFT code", "known_error": "In our tests on over 100 crystals, our DFT code's and VASP's mean charges of an element differed by 0.01 e in the median, and by about 0.3 e at most, in perchlorates, where our DFT code's match a calculation with all the electrons."}, "notes": ["A Bader charge is not an oxidation state: in a salt it's usually smaller, and in an alloy it also counts how the atoms share the space.", "Our own script averages the atoms' charges, and gives any maximum of the density on a bond between two like atoms of a non-metal or metalloid to those atoms.", "Electrons between the atoms, as in an electride, count as an atom's unless the density has a maximum there.", "The values leave out spin–orbit coupling."], "values": {"mean_charges_e": {"Y": 1.67, "C": -2.41, "Te": -1.48}, "mean_basin_volumes_Å3": {"Y": 16.8, "C": 24.3, "Te": 39.5}}, "structure": {"cell": {"a": 9.431, "c": 5.989}, "sites": [["Y", "2a", 0, 0, 0], ["Y", "8c", 0.0901, 0.2454, 0.4601], ["C", "2a", 0, 0, 0.4366], ["Te", "8c", 0.0868, 0.3094, 0.9612]], "relaxed_in": "r²SCAN+rVV10", "starting_structure": "a calculated one from the Alexandria database"}, "ground_state": {"method": "r²SCAN+rVV10", "program": "our DFT code", "energy_above_hull_meV_per_atom": 40, "magnetic_order": "none"}, "run_times": {"this_property": ["Our DFT code, r²SCAN+rVV10 single point with Bader charges (10 atoms, 320 k-points): 17 s on 16 vCPUs (AMD EPYC)."]}}